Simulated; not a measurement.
{"formula": "KSc5Po8", "space_group": "C2/m", "property": "Bader charges", "method": {"name": "r²SCAN+rVV10, with Bader's analysis of the density", "program": "our DFT code", "known_error": "In our tests on over 100 crystals, our DFT code's and VASP's mean charges of an element differed by 0.01 e in the median, and by about 0.3 e at most, in perchlorates, where our DFT code's match a calculation with all the electrons."}, "notes": ["Sites are numbered by element in the order of the structure's list, and are given only where an element's atoms differ by 0.05 e or more.", "A Bader charge is not an oxidation state: in a salt it's usually smaller, and in an alloy it also counts how the atoms share the space.", "Our own script averages the atoms' charges, and gives any maximum of the density on a bond between two like atoms of a non-metal or metalloid to those atoms.", "The values leave out spin–orbit coupling.", "The remaining notes are on the crystal's structure and ground state.", "Nearly all the compounds of Po from which the hull is built are copies of like elements' compounds, so a missing competing phase is likelier than usual.", "Without spin–orbit coupling, the gap in r²SCAN+rVV10 of a compound of Pb, Bi or Po can be far wider than the real one, as it is in PbTe and Bi₂Te₃.", "With spin–orbit coupling a gap in r²SCAN+rVV10 is usually too narrow, so it needn't be nearer the real one than the gap without."], "values": {"mean_charges_e": {"K": 0.85, "Sc": 1.62, "Po": -1.12}, "charges_of_unlike_sites_e": {"Po1": -1.12, "Po2": -1.16, "Po3": -1.08, "Po4": -1.11}, "mean_basin_volumes_Å3": {"K": 26.6, "Sc": 12.5, "Po": 47.4}}, "structure": {"cell": {"a": 21.873, "b": 4.242, "c": 10.416, "beta": 104.37}, "sites": [["K", "2a", 0, 0, 0], ["Sc", "2d", 0, 0.5, 0.5], ["Sc", "4i", 0.1541, 0, 0.4792], ["Sc", "4i", 0.2059, 0, 0.8457], ["Po", "4i", 0.0738, 0, 0.6717], ["Po", "4i", 0.2611, 0, 0.3411], ["Po", "4i", 0.3379, 0, -0.0005], ["Po", "4i", 0.4166, 0, 0.692]], "relaxed_in": "r²SCAN+rVV10", "starting_structure": "a guess, made by putting other elements into another crystal's structure, with its cell estimated from like compounds, by learned potentials and a fit to DFT's volumes"}, "ground_state": {"method": "r²SCAN+rVV10", "program": "our DFT code", "energy_above_hull_meV_per_atom": 2, "magnetic_order": "none"}, "notes_on_the_results": {"notes": ["The remaining notes are on the crystal's structure and ground state.", "Spin–orbit coupling takes the ground state's density of states at the Fermi level from 0.00 to 0.14 per eV per atom."]}, "run_times": {"this_property": ["Our DFT code, r²SCAN+rVV10 single point with Bader charges (14 atoms, 96 k-points): 32 s on 16 vCPUs (Intel Xeon)."]}}